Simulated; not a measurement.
{"formula": "BaLaCuSe3", "space_group": "Cmcm", "property": "Bader charges", "method": {"name": "r²SCAN+rVV10, with Bader's analysis of the density", "program": "our DFT code", "known_error": "In our tests on over 100 crystals, our DFT code's and VASP's mean charges of an element differed by 0.01 e in the median, and by about 0.3 e at most, in perchlorates, where our DFT code's match a calculation with all the electrons."}, "notes": ["A Bader charge is not an oxidation state: in a salt it's usually smaller, and in an alloy it also counts how the atoms share the space.", "Our own script averages the atoms' charges, and gives any maximum of the density on a bond between two like atoms of a non-metal or metalloid to those atoms.", "The remaining notes are on the crystal's structure and ground state.", "r²SCAN+rVV10 puts Cu's and Ag's filled d levels too high, so such a compound's gap is typically 0.6 to 1.1 eV too narrow, and can close."], "values": {"mean_charges_e": {"Ba": 1.46, "La": 1.81, "Cu": 0.29, "Se": -1.19}, "mean_basin_volumes_Å3": {"Ba": 27.3, "La": 21.3, "Cu": 15.4, "Se": 33.8}}, "structure": {"cell": {"a": 4.277, "b": 13.887, "c": 11.127}, "sites": [["Ba", "4c", 0, 0.2545, 0.25], ["La", "4a", 0, 0, 0], ["Cu", "4c", 0, 0.5333, 0.25], ["Se", "4c", 0, 0.9312, 0.25], ["Se", "8f", 0, 0.3606, 0.5731]], "relaxed_in": "r²SCAN+rVV10", "starting_structure": "a calculated one from the Open Quantum Materials Database"}, "ground_state": {"method": "r²SCAN+rVV10", "program": "our DFT code", "energy_above_hull_meV_per_atom": 0, "magnetic_order": "none"}, "run_times": {"this_property": ["Our DFT code, r²SCAN+rVV10 single point with Bader charges (12 atoms, 108 k-points): 48 s on 4 vCPUs (AMD EPYC)."]}}